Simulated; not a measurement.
{"formula": "TmCuAs2", "space_group": "P4/nmm", "property": "surface energy and work function", "of": {"face": "(1 0 2)", "termination": "CuAs, with Tm at 0.09 Å beneath it as cut"}, "method": {"name": "r²SCAN on a slab", "program": "our DFT code", "known_error": "In our r²SCAN tests, work functions were 0.2 eV too low on average and up to 0.7 (37 faces of 16 crystals), and five elements' mean surface energies within 21% of measurement; compounds' are untested."}, "notes": ["The surface stress is rough: in our test on one face of a metal, it went from 0.8 to 1.9 N/m with the mesh and the thickness.", "The slab is bare and stoichiometric. A learned potential (PET-OMat) chose its cut and starting positions, from which r²SCAN relaxed it. A reconstruction may have been missed, and no other thickness was tried.", "The remaining notes are on the crystal's structure and ground state.", "Tm is calculated as trivalent, with its 4f electrons held in the core, so their moment and levels are left out. Its PAW file is pslibrary's, regenerated with an added f projector that was set by agreement with VASP."], "values": {"surface_energy_J_per_m2": 0.93, "work_function_eV": 4.07, "tensile_surface_stress_averaged_over_directions_N_per_m": 0.1, "outer_atoms_move_out_from_slab_middle_A": {"As": 0.04, "Cu": -0.35}}, "structure": {"origin_choice": 2, "cell": {"a": 3.846, "c": 9.772}, "sites": [["Tm", "2c", 0.25, 0.25, 0.2651], ["Cu", "2a", 0.75, 0.25, 0], ["As", "2b", 0.75, 0.25, 0.5], ["As", "2c", 0.25, 0.25, 0.838]], "relaxed_in": "r²SCAN", "starting_structure": "a measured one from the Crystallography Open Database", "slab": {"atoms": 32, "thickness_A": 12.1, "surface_cell": {"a": 3.85, "b": 12.44, "gamma": 90.0}}}, "ground_state": {"method": "r²SCAN", "program": "our DFT code", "energy_above_hull_meV_per_atom": 0, "magnetic_order_without_4f_moments": "none"}, "notes_on_the_results": {"notes": ["The cut breaks 12.5 Tm–As (2.90 to 2.99 Å), 12.5 Tm–Cu (3.23 Å), 4.2 As–As (2.72 Å), 4.2 Cu–As (2.49 Å) and 4.2 Cu–Cu (2.72 Å) bonds per nm², for the two new faces together."]}, "run_times": {"this_property": ["The learned potential PET-OMat, first guess at the structure, which DFT may not use (8 atoms): 9 s on 4 vCPUs (AMD EPYC).", "The learned potential PET-OMat, screening and relaxations of candidate slabs, 3 runs (at most 112 atoms): from 22 s (1 face) to 3.0 min (12 faces) on 16 vCPUs, summing to 3.8 min.", "Our DFT code, r²SCAN relaxation in a fixed cell, 3 runs (cell with vacuum): from 42 s (24 atoms, 40 k-points, 7 steps) to 3.2 min (32 atoms, 30 k-points, 7 steps) on 16 vCPUs, summing to 4.9 min.", "Our DFT code, r²SCAN single point, 4 runs: from 24 s (16 atoms, 840 k-points) to 92 s (32 atoms, 120 k-points, cell with vacuum) on 16 vCPUs, summing to 3.3 min.", "Our DFT code, r²SCAN single point, 2 runs (8 atoms): 61 s (1,530 k-points) and 88 s (1,650 k-points) on 4 vCPUs (Intel Xeon).", "Together these used 3.4 vCPU-hours.", "These runs were for 3 cuts of its faces together."]}}